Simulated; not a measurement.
{"formula": "ZrCoRhIn", "space_group": "F-43m", "property": "altermagnetism and spin splitting", "method": {"name": "r²SCAN", "program": "dft", "known_error": "Its classing of a given order agreed with a second analysis for all 137 antiferromagnets in our tests, so it is as sure as the calculated order and structure."}, "notes": ["The remaining notes are on the crystal's structure and ground state.", "r²SCAN can give a metal moments that are too large, or that the real one lacks, and can choose the wrong order."], "structure": {"cell": {"a": 6.399}, "sites": [["Zr", "4a", 0, 0, 0], ["Co", "4c", 0.25, 0.25, 0.25], ["Rh", "4d", 0.75, 0.75, 0.75], ["In", "4b", 0.5, 0.5, 0.5]], "relaxed_in": "r²SCAN", "starting_structure": "a calculated one from the Open Quantum Materials Database"}, "values": {"is_altermagnet": false, "largest_spin_moment_within_a_sphere_μB": 1.57}, "ground_state": {"method": "r²SCAN", "program": "dft", "energy_above_hull_meV_per_atom": 0, "magnetic_order": "antiferromagnetic"}, "notes_on_the_results": {"notes": ["In the calculated order, spins are opposed in 2/3 of the Co–Co pairs at 4.52 Å and in none at 6.40 Å. The real crystal's pattern can be another.", "It isn't an altermagnet, since a translation takes one spin's atoms to the other's, which makes the two spins' bands the same at every k-point. None of the orders that were searched is one."]}}